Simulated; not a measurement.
{"formula": "CrCoAs2", "space_group": "Pmn2_1", "property": "orbital make-up of the electronic states", "method": {"name": "r²SCAN, with Löwdin's projections of the states", "program": "our DFT code", "known_error": "In our tests on 61 crystals, our DFT code and VASP agreed within 0.05 eV on a centre and 1 point on a share nine times in ten, but another choice of orbitals often changes a share by 10 to 60% of itself, and typically moves a centre by 0.1 eV, or by 0.3 for an early metal's d and 0.7 for a metal's p."}, "notes": ["Our DFT code projects the states on free atoms' orbitals, made orthogonal by Löwdin's method, and our own script averages over energy, so counts and shares are approximate.", "A shell's centre is the mean energy of the middle 80% of its filled states, over all its element's atoms, and its marks are the means around their 10% and 90% points. Its count includes its share of the bonds, so a formally empty shell has one too.", "Energies are from the Fermi level, and states are counted down to −12 eV, or −17 for Cr 3d, As 4s and As 4p. A shell may have gaps between its marks, so its centre is a mean and needn't be a level. Weight in a distant band can pull a mark far out, and the centre too.", "Densities of states are of both spins, and are converged to about 5%, except beside narrow peaks and in dips. Those at the Fermi level are averaged over about 0.1 eV, so beside a steep edge they take in its tail.", "The rest of the states lies in shells that aren't named, such as most elements' outer s, or in no orbital, as between the atoms. Most metals' empty p shells aren't projected on, so their neighbours' counts and shares take in part of that weight.", "The remaining notes are on the crystal's structure and ground state.", "r²SCAN puts the magnetic metals Cr, Fe and Co too low in energy beside many of their compounds, so one that has been made can seem unstable, most of all where that element is among its competing phases.", "r²SCAN can give a metal moments that are too large, or that the real one lacks, and can choose the wrong order."], "values": {"filled_shells": {"Cr 3d": {"electrons_per_atom": 5.0, "centre_eV": -2.43, "lower_mark_eV": -5.5, "upper_mark_eV": -0.9}, "Co 3d": {"electrons_per_atom": 7.9, "centre_eV": -2.02, "lower_mark_eV": -4.1, "upper_mark_eV": -0.7}, "As 4s": {"electrons_per_atom": 1.6, "centre_eV": -11.58, "lower_mark_eV": -12.9, "upper_mark_eV": -8.0}, "As 4p": {"electrons_per_atom": 3.7, "centre_eV": -3.84, "lower_mark_eV": -6.2, "upper_mark_eV": -1.4}}, "states_at_the_fermi_level_per_eV_per_atom": 0.39, "mean_states_per_eV_per_atom_in_ranges_from_the_fermi_level": {"−1.5 to 0 eV": 0.87, "−0.3 to 0 eV": 0.42, "0 to 0.3 eV": 0.38, "0 to 1.5 eV": 0.54}, "shares_at_the_fermi_level_percent": {"As 4p": 33, "Co 3d": 33, "Cr 3d": 27, "As 4s": 4, "the rest": 4}, "states_at_the_fermi_level_per_eV_per_atom_of_its_element": {"Cr 3d": 0.41, "Co 3d": 0.51, "As 4s": 0.03, "As 4p": 0.26}}, "structure": {"cell": {"a": 3.671, "b": 5.265, "c": 6.255}, "sites": [["Cr", "2a", 0, 0.2457, 0], ["Co", "2a", 0, 0.7474, 0.0396], ["As", "2a", 0, 0.0372, 0.3587], ["As", "2a", 0, 0.5092, 0.6788]], "relaxed_in": "r²SCAN", "starting_structure": "a calculated one from the Open Quantum Materials Database"}, "ground_state": {"method": "r²SCAN", "program": "our DFT code", "energy_above_hull_meV_per_atom": 48, "magnetic_order": "ferromagnetic"}, "notes_on_the_results": {"notes": ["Within 1.5 eV of the Fermi level the density of states, per eV and atom and averaged over about 0.1 eV, is highest (1.48) at −1.45 eV. Within 1.5 eV of the Fermi level it is lowest (0.26) at +0.60 eV."]}, "run_times": {"this_property": ["Our DFT code, r²SCAN single point with density of states (8 atoms, 420 k-points, 2,574-point k-mesh for the density of states, spin-polarised): 1.7 min on 16 vCPUs (AMD EPYC)."]}}